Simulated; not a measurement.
{"fragment": "Br", "formula": "Br", "face": "γ-TiAl(110)", "about": "Part of a network of reactions for the thermal atomic layer deposition of TiAl on itself. The slab was cut from the crystal at rev-vdW-DF2's lattice (a = 2.808, c = 4.064 Å), and is 8.4 Å thick, with its lowest 57% of atoms held and Al outermost. Its indices are those of the usual four-atom cell, whose a is √2 times that one. In rev-vdW-DF2 it had the lowest surface energy, by only 1 to 3%, of 8 endings of 5 low-index faces that aren't polar, each in its smallest cell, at chemical potentials midway between those of the film's equilibria with its two neighbouring solids. In rev-vdW-DF2's tests of this slab with Cl, CO and an adatom, a finer k-mesh than the energies' moved an energy of adsorption by up to 0.02 eV (1.3%), a wider cell (where the site was the same) by 0.02 eV (1.4%), and more held layers by 0.09 eV (6.0%), where the percentages are of those energies' mean size. The film is taken to be this form of the crystal, though it may grow in another, or be amorphous. The clean slab has no moment in rev-vdW-DF2, but r²SCAN+rVV10 has a magnetic state that is 5 meV an atom lower, which isn't used.", "method": "Plane-wave PAW DFT. rev-vdW-DF2 made the structures and vibrations, from starts that learned potentials proposed, and r²SCAN+rVV10, optB88-vdW and RPBE are single points on those structures. optB88-vdW is close kin to rev-vdW-DF2, so their agreement shows little, and RPBE has no dispersion, so it binds large fragments too weakly. A star marks what is adsorbed. Each fragment is alone in its cell on a clean face, where a film that grows is crowded and rough. Energies are electronic, with no zero-point energy unless they say so. The slab is Al48Ti36, with its lowest 48 atoms held, in a cell of 1.37 nm² by 25 Å, with a dipole correction. Its k-mesh is 2×2 shifted for structures and 3×3 for energies, which are extrapolated from a Gaussian smearing of 0.2 eV. Each energy had a search for lower electronic states. rev-vdW-DF2's also tested for a magnet, and the other methods have spin only where it found one. Free molecules and solids were relaxed in rev-vdW-DF2 too, in cells and meshes of their own, and each method has one cutoff for them and the slab. Atoms count as bonded within 1.22 times the sum of their covalent radii plus 0.1 Å, and hollows of different stacking aren't told apart. Wavenumbers are with the slab held still, so by the reduced mass the stretch of a bond to one of its atoms is too low, by up to about half where that atom is much the lighter.", "search": "The learned potential PET-MAD relaxed 32 starts, which were made by docking it at random sites. Another learned potential relaxed 48 more starts. DFT relaxed 3 of the proposed structures.", "known_errors": ["Against 9 binding energies of H, O and small molecules on Ru, Rh and Ir, derived from measurements, the mean absolute error was 0.33 eV (29% of the mean size) in rev-vdW-DF2, 0.49 (43%) in r²SCAN+rVV10, 0.33 (29%) in optB88-vdW and 0.29 (25%) in RPBE. In rev-vdW-DF2, all of them were too strong. RPBE's error is mostly that of NH₃ and two alkanes, which it binds too weakly or not at all. In rev-vdW-DF2, 7 differences between them of over 0.2 eV (0.61 on average) were 25% off, and 100% had the right sign. So rev-vdW-DF2 missed our pass mark (0.2 eV and 25%, with differences under 50% off and 85% right in sign). Trends between faces are barely tested. No measured case had a halogen, a precursor or a large ligand, or was on Mo or a compound.", "A random 75 early fragments were searched again, about three times as hard and from another seed. In rev-vdW-DF2 that found a state over 0.1 eV lower (3% of a mean formation energy) in 6 of them, by at most 0.8 eV. The larger ones among them had had about 50 to 65 starts on PET-MAD, where later ones have 112."], "adsorption_energy_eV": {"reaction": "Br(g) → Br*", "unpaired_electrons_in_the_gas": 1, "rev-vdW-DF2": -3.12, "r²SCAN+rVV10": -3.16, "optB88-vdW": -3.13, "RPBE": -2.73, "range": "0.43 eV, 14% of their mean size (0.04 eV without RPBE)", "signs": "agree"}, "formation_energy_eV": {"reaction": "HBr(g) → Br* + 0.5 H2(g)", "rev-vdW-DF2": -1.44, "r²SCAN+rVV10": -1.47, "optB88-vdW": -1.51, "RPBE": -1.14, "range": "0.37 eV, 27% of their mean size (0.07 eV without RPBE)", "signs": "agree"}, "desorption": {"about": "Whole, by detailed balance with an ideal gas, assuming that every collision sticks with no barrier, on 15 sites a nm². It may react sooner. The adsorbate's atoms vibrate harmonically on a rigid slab, with imaginary modes and those under 50 cm⁻¹ raised to that, which understates the entropy of what is loosely bound.", "°C": [200, 300, 400], "rev-vdW-DF2_zero_point_change_on_adsorbing_eV": 0.02, "free_energy_of_adsorption_at_10_Pa_eV": {"rev-vdW-DF2": [-2.15, -1.95, -1.75], "r²SCAN+rVV10": [-2.19, -1.99, -1.79], "optB88-vdW": [-2.16, -1.96, -1.76], "RPBE": [-1.76, -1.56, -1.36]}, "log10_rate_constant_per_s": {"rev-vdW-DF2": [-19.0, -13.2, -9.2], "r²SCAN+rVV10": [-19.4, -13.6, -9.5], "optB88-vdW": [-19.1, -13.3, -9.3], "RPBE": [-14.8, -9.8, -6.3], "range": [4.6, 3.8, 3.2], "range_without_RPBE": [0.4, 0.4, 0.3]}}, "in_rev-vdW-DF2": {"bonded": "Br to 2 Al", "bonds_to_the_slab_Å": {"Br1–Al(s)": [2.57, 2.57]}, "bader_charge_e": -0.81, "work_function_eV": {"clean": 4.29, "with_it": 4.46}, "largest_move_of_a_slab_atom_Å": 0.08, "wavenumbers_cm-1": "37 61 136", "poses_and_their_eV_above_it_on_the_structures_mesh": [["Br to 2 Al", 0.0], ["Br to 1 Al", 0.09], ["Br to 2 Al and 2 Ti", 0.18]], "structure_Å": "Br1 0.00 0.00 2.18; Al(s) 0.00 -1.45 0.06; Al(s) 0.00 1.45 0.06"}, "run_times": ["a search for a fragment's poses with the learned potential PET-MAD (85 atoms): 46 s on 16 vCPUs (AMD EPYC).", "relaxations with a learned potential, and not DFT (85 atoms): 2 s on one shared H100.", "rev-vdW-DF2 relaxation of a slab, 4 runs (84 to 85 atoms): 24 to 79 s each on 16 vCPUs (AMD EPYC, Intel Xeon).", "rev-vdW-DF2 single point on a slab, with a search for lower electronic states, 4 runs (84 to 85 atoms): 22 to 527 s each on 16 vCPUs (AMD EPYC).", "r²SCAN+rVV10 single point on a slab, with a search for lower electronic states, 2 runs (84 to 85 atoms): 85 to 110 s each on 16 vCPUs (AMD EPYC).", "optB88-vdW single point on a slab, with a search for lower electronic states, 2 runs (84 to 85 atoms): 35 to 43 s each on 16 vCPUs (AMD EPYC).", "RPBE single point on a slab, with a search for lower electronic states, 2 runs (84 to 85 atoms): 26 to 29 s each on 16 vCPUs (AMD EPYC).", "rev-vdW-DF2 force constants of an adsorbate by finite differences in the DFT code (85 atoms): 150 s on 16 vCPUs (Intel Xeon)."]}